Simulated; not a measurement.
{"formula": "CaTe", "space_group": "P6_3/mmc", "property": "orbital make-up of the electronic states", "method": {"name": "r²SCAN+rVV10, with Löwdin's projections of the states", "program": "our DFT code", "known_error": "In our tests on 61 crystals, our DFT code and VASP agreed within 0.05 eV on a centre and 1 point on a share nine times in ten, but another choice of orbitals often changes a share by 10 to 60% of itself, and typically moves a centre by 0.1 eV, or by 0.3 for an early metal's d and 0.7 for a metal's p."}, "notes": ["Our DFT code projects the states on free atoms' orbitals, made orthogonal by Löwdin's method, and our own script averages over energy, so counts and shares are approximate.", "A shell's centre is the mean energy of the middle 80% of its filled states, over all its element's atoms, and its marks are the means around their 10% and 90% points. Its count includes its share of the bonds, so a formally empty shell has one too.", "Energies are from the valence-band top, and states are counted down to −17 eV. A shell may have gaps between its marks, so its centre is a mean and needn't be a level. Weight in a distant band can pull a mark far out, and the centre too.", "The shares of the highest filled and the lowest empty state are means over any states that are degenerate with them. Those within 0.3 eV can differ, since a flatter band nearby can outweigh that state.", "The rest of the states lies in shells that aren't named, such as most elements' outer s, or in no orbital, as between the atoms. Most metals' empty p shells aren't projected on, so their neighbours' counts and shares take in part of that weight.", "The empty d shell of Ca is projected on for the shares, and not for the counts.", "The d shell of Ca is wide enough to take in part of the neighbours' states, so its weight in the filled states can be too high.", "These states are calculated without spin–orbit coupling, which would split Te 5p.", "The remaining notes are on the crystal's structure and ground state.", "The gap in r²SCAN+rVV10 is typically 20 to 30% too narrow, by our tests.", "With spin–orbit coupling a gap in r²SCAN+rVV10 is usually too narrow, so it needn't be nearer the real one than the gap without."], "values": {"filled_shells": {"Te 5s": {"electrons_per_atom": 1.8, "centre_eV": -10.18, "lower_mark_eV": -10.5, "upper_mark_eV": -10.1}, "Te 5p": {"electrons_per_atom": 5.4, "centre_eV": -1.75, "lower_mark_eV": -2.9, "upper_mark_eV": -0.9}}, "shares_within_0.3_eV_of_the_valence_band_top_percent": {"Te 5p": 93, "Ca 3d": 5, "the rest": 1}, "shares_within_0.3_eV_of_the_conduction_band_bottom_percent": {"Ca 3d": 87, "Te 5p": 2, "the rest": 11}, "shares_of_the_highest_filled_state_percent": {"Te 5p": 99, "the rest": 1}, "shares_of_the_lowest_empty_state_percent": {"Ca 3d": 88, "the rest": 12}}, "structure": {"cell": {"a": 4.43, "c": 7.601}, "sites": [["Ca", "2a", 0, 0, 0], ["Te", "2c", "1/3", "2/3", 0.25]], "relaxed_in": "r²SCAN+rVV10", "starting_structure": "a calculated one from the Alexandria database"}, "ground_state": {"method": "r²SCAN+rVV10", "program": "our DFT code", "energy_above_hull_meV_per_atom": 42, "magnetic_order": "none"}, "notes_on_the_results": {"notes": ["The remaining notes are on the crystal's structure and ground state.", "The crystal lies 42 meV per atom above another structure of this formula, a measured one (COD 9008608) in space group Fm-3m."]}, "run_times": {"this_property": ["Our DFT code, r²SCAN+rVV10 single point with density of states, 2 runs (4 atoms, 196 k-points, 1,800-point k-mesh for the density of states): 12 to 17 s each on 4 vCPUs (AMD EPYC).", "Of these, the runs added for the analysis of the shells (methods run: r²SCAN+rVV10) used 68 vCPU-seconds.", "Of these, the runs added for the analysis of the band edges (methods run: r²SCAN+rVV10) used 48 vCPU-seconds.", "A calculation may also rest on runs that weren't added for it."]}}